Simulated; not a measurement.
{"formula": "Sb2Te3", "space_group": "R-3m", "property": "the electronic and static permittivities, Born charges and optical vibrations at Γ", "method": {"name": "a repeat of the dielectric response, starting from the crystal as relaxed in r²SCAN+rVV10", "program": "VASP 6.6.1; our DFT code", "as_run": ["The electronic permittivity wasn't repeated. In r²SCAN+rVV10 the least direct gap is only 0.29 eV, which is under the limit that we set for relying on the response to a field. The ions' part of the permittivity wasn't repeated."], "the_first_calculation_in_general": "Perturbation theory gives the electronic permittivity and, except in most magnets, the Born charges. Where it can't take the ground state's functional, another stands in. Harmonic vibrations give the ions' part. Against measurements, r²SCAN's electronic permittivity was typically 5% off (HSE06's 2%), at worst 31% high or 66% low, and the top frequency 3%. Across 120 crystals, r²SCAN's static permittivity was typically 4% off below 20, and 21% above. Our DFT code gives the electrons' response and force constants. A repeat uses VASP. Our own scripts take slopes where runs give only forces or Berry phases, impose symmetry and sum rules, find the modes, and apply Gonze and Lee's formulas."}, "notes": ["VASP calculated the vibrations at Γ from displacements in r²SCAN+rVV10, for the crystal as our DFT code relaxed it."], "caution": "Some of these results are doubtful; see the notes after them.", "structure": {"cell": {"a": 4.284, "c": 31}, "sites": [["Sb", "6c", 0, 0, 0.3971], ["Te", "3a", 0, 0, 0], ["Te", "6c", 0, 0, 0.2148]], "relaxed_in": "r²SCAN+rVV10", "starting_structure": "a measured one from the Crystallography Open Database"}, "values": {"lowest_optical_vibration_at_Γ_in_cm⁻¹": 48, "highest_vibration_at_Γ_without_the_longitudinal_shift_in_cm⁻¹": 173}, "notes_on_the_results": {"notes": ["The electronic permittivity wasn't repeated. In r²SCAN+rVV10 the least direct gap is only 0.29 eV, which is under the limit that we set for relying on the response to a field. The ions' part of the permittivity wasn't repeated.", "The Born charges weren't repeated either, so only the lowest and highest transverse frequencies count as repeated.", "Optical vibrations at Γ in cm⁻¹, each with the element that has the largest share of its kinetic energy: 48 (×2, 58% Sb), 65 (×2, 61% Sb), 69 (64% Te), 103 (×2, 100% Te), 112 (98% Te), 116 (×2, 58% Te), 157 (59% Sb), 173 (64% Sb). In a polar crystal these are the transverse frequencies."]}, "run_times": {"this_calculation": ["Our DFT code, r²SCAN+rVV10 finite-difference Γ-point phonons with their ground state (5 atoms, 968 k-points): 5.0 min on 16 vCPUs (Intel Xeon)."]}}